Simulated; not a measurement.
{"property": "capture of carriers at a defect's level", "host": "bixbyite In₂O₃", "formula": "In2O3", "space_group": "Ia-3", "defect": "Zn on a site of In next to an interstitial H", "symbol": "Zn_In–H_i", "level": "(+1/0)", "lies_on": "site 2 of In's 2 kinds (6 O at a mean 2.19 Å in the crystal)", "method": "Every value is calculated by DFT, and not measured, in our plane-wave PAW DFT code. Each is under its method's name: the screened hybrid HSE06; DD-r²SCAN, which is r²SCAN with a share of 1/ε∞ = 0.232 of unscreened exact exchange; the middle-range hybrid HISS; or plain r²SCAN, whose gap is too narrow. The cell has 160 sites, on r²SCAN's lattice, with one mean-value k-point and smooth cutoffs centred on 510 eV (HSE06 and HISS) and 540 eV (DD-r²SCAN and r²SCAN). Each charge's start came from a search of many sites, shapes and spins in r²SCAN and HSE06, on an earlier build. HSE06 relaxed those starts. To find two states that a downhill path joins, one charge's structure is then given the other charge and relaxed. Each method relaxed both states at those spins, and followed each along the line through the minima, with closed shells kept unpolarised. Lower electronic states were searched for at both minima's structures, and not at the other points. The points take a looser SCF tolerance than the default, which moved a test's energy by under 0.2 meV. Where the carrier leaves its orbital on the defect, the difference of the two curves is extended as a straight line. Levels have Kumagai and Oba's correction (Phys. Rev. B 89, 195205), and count from that method's own band edges. The ions beyond the cell are added, as a second vibration that a point charge displaces, to the relaxation energies, Huang–Rhys factors, light, barriers and cross-sections. Cross-sections follow Alkauskas, Yan and Van de Walle (Phys. Rev. B 90, 075202), on each method's anharmonic curves. All take HSE06's electron–phonon coupling with the bands within 26 meV of the edge, uncorrected for the cell's charge, and a point charge's Sommerfeld factor at HSE06's harmonic mean mass. That analysis is by our own code. There is no spin–orbit coupling, dispersion term, vibrational entropy or narrowing of the gap by vibrations.", "lab_check": {"result": "This kind missed most of the marks that were set before it was compared with measurements. Only its levels passed. The figures are HSE06's, mostly for Si, Ge and GaN, and no gate oxide or silicon nitride was checked.", "levels": "Passed in HSE06 and DD-r²SCAN, and missed in the other two. 55 of 57 were found, and missed by 0.13 eV on average (10% of the gap), and by up to 0.67. DD-r²SCAN's missed by 0.13, HISS's by 0.18 and r²SCAN's by 0.28. Differences within a host missed by 0.14 eV, which is 90% of their mean size, though those over 0.2 eV had the right sign in 93% of pairs. The only three in oxides (Ga₂O₃ and ZnO) were all about 0.4 eV too shallow (34 to 71% of their depth). HSE06's gaps of GaN and AlN are 8% too narrow, and the other hybrids' 5 to 16% too wide. Oxides' gaps may be further off.", "relaxation_energies": "Missed. 20 were too large by 0.17 eV on average (53% of the measured mean), as an offset and not a factor, and the other hybrids' were larger still. In GaN about 0.07 eV of that comes from how the measured ones are defined. Changes within a host were good to 28%, and those over 0.1 eV had the right sign in 96% of pairs. Ten phonon energies were 37% too low, largely as they leave out the ions beyond the cell.", "light": "Missed. All 16 energies were too low, by 0.45 eV on average (17%; DD-r²SCAN's missed by 12% and HISS's by 11%) and by up to 1.3 in ZnO, though changes over 0.2 eV within a host all had the right sign. Ten widths in GaN were within 11% on average, but their order was unreliable.", "cross_sections": "Missed badly. 30 of 44 got a value. The 16 that release under three times their relaxation energy were off by a median factor of 10, and by up to 10⁵. The other 14 were off by a median factor of about 6,000, and by up to 10¹⁰ or more, nearly all too low, as were all 7 at attractive centres.", "barriers": "Missed. The cross-sections' own had a value for only 11, which missed by 0.02 eV on average, or as much as their size. Of the 16 classical barriers on the curves, 8 were under 0.1 eV, and the rest were 0.12 to 2.3 eV. So a high barrier or a small cross-section here doesn't show that the real capture is slow."}, "known_error": "A random sample, of 69 levels of 25 defects, was repeated in HSE06 in a cell about twice as large, at one k-point. In gaps over 2 eV the levels moved by 0.3% of the gap on average, the relaxation energies by 1.5% of their mean and the barriers by 5% of theirs. In narrower gaps those were 1.3%, 7% and 27%, the last mostly in a few cases. Cross-sections typically moved under twofold, but at worst by over 10⁵ (in Ge). By the later, fuller set of those repeats, about one in nine distances between the minima, and one in seven Huang–Rhys factors, moved by 10% or more. Searching 26 crossings in all coordinates changed their barriers by about 20% of their mean, and lowered 5 by over 0.1 eV. In a small cell, VASP's HSE06 repeated 172 sums of the two relaxation energies to 0.3% of their mean in the wider gaps, and to 0.5% in the narrower. In one more it ended in another electronic state, and was 55% higher. A barrier that rests on an extended curve is rough. Searching 61 defects again, with three times the random moves, found a lower state at 7 of their 183 stable charges (4%).", "definitions": "Q is the mass-weighted distance along the straight line from the higher charge's minimum (x = 0) to the lower's (x = 1). A charge's relaxation energy is its energy at the other's structure above its own minimum. Its phonon energy is from the cell's curvature along Q about that minimum, and its Huang–Rhys factor counts the phonons in its relaxation. A barrier on the curves is the least classical energy at which the two states meet, with the carrier at its band's edge. Tunnelling or a crossing off the line can make a real activation energy far lower, and a repulsive centre's field adds to it. Marcus's is (released − λ)²/4λ, for the mean relaxation energy λ, where the two are within twofold. A capture is inverted if it releases more than the final charge's relaxation energy. Light's energies are vertical ones, between the level and that band's edge. They're given where they lie in the gap and both charges keep the carrier on the defect, and don't show that it glows. A width is at half height, for a Gaussian. It takes one vibration along the line for all those in the cell, and so is narrower than they would give wherever soft and stiff ones both take part. A cross-section is for direct capture by many phonons alone, into one final structure, and is the coefficient over √(3kT/m), with the density-of-states mass. It leaves out capture through excited or hydrogen-like states, other vibrations, Auger capture and light, so a real one can be far larger. The carrier is taken to be in its band, though many oxides trap holes by themselves. A host's atom between the sites, with an empty site beside it, has sometimes just swung aside by about 1 Å, with its bonds whole. A small v is a vacancy.", "notes_with_values_in_HSE06_unless_they_name_another_method": ["In this host HSE06 traps a hole with no defect, about 0.12 eV from its band's edge. So a defect binds one only by as much as its level is deeper than that.", "Some of these results are doubtful; see the notes after them."], "band_gap_eV": {"HSE06": 2.6, "DD-r²SCAN": 3.52, "HISS": 3.55, "r²SCAN": 1.67}, "level_above_valence_band_eV": {"HSE06": 0.53, "DD-r²SCAN": 1.08, "HISS": 1.03, "r²SCAN": 0.16}, "distance_between_the_minima_u½Å": {"HSE06": 3.14, "DD-r²SCAN": 3.35, "HISS": 3.49, "r²SCAN": 1.29}, "longest_move_of_an_atom_Å": {"HSE06": 0.26, "DD-r²SCAN": 0.27, "HISS": 0.28, "r²SCAN": 0.09}, "part_of_each_relaxation_energy_from_ions_beyond_the_cell_eV": 0.22, "states": [{"charge": 1, "net_spin_μB": 1, "structure_in_HSE06": "One H lies between the sites, with 1 O at 0.98 Å. One Zn lies on a 6-fold site of In, with 4 O at 1.97 to 2.12 Å. Those two atoms are 3.75 Å apart.", "relaxation_is_a_rough_one_from_an_extended_curve_in": "HSE06 and r²SCAN", "relaxation_energy_eV": {"HSE06": 0.73, "DD-r²SCAN": 0.88, "HISS": 1.09, "r²SCAN": 0.42}, "phonon_energy_meV": {"HSE06": 25, "DD-r²SCAN": 26, "HISS": 27, "r²SCAN": 32}, "Huang_Rhys_factor": {"HSE06": 24.0, "DD-r²SCAN": 28.0, "HISS": 35.0, "r²SCAN": 9.5}}, {"charge": 0, "net_spin_μB": 0, "structure_in_HSE06": "One H lies between the sites, with 1 O at 0.98 Å. One Zn lies on a 6-fold site of In, with 5 O at 1.99 to 2.20 Å. Those two atoms are 3.81 Å apart.", "relaxation_energy_eV": {"HSE06": 1.16, "DD-r²SCAN": 1.27, "HISS": 1.36, "r²SCAN": 0.49}, "phonon_energy_meV": {"HSE06": 30, "DD-r²SCAN": 30, "HISS": 30, "r²SCAN": 37}, "Huang_Rhys_factor": {"HSE06": 34.0, "DD-r²SCAN": 38.0, "HISS": 41.0, "r²SCAN": 10.0}}], "electron_capture": {"reaction": "Zn_In–H_i(+1) + e⁻ → Zn_In–H_i(0)", "centre": "attractive", "energy_released_eV": {"HSE06": 2.07, "DD-r²SCAN": 2.44, "HISS": 2.52, "r²SCAN": 1.51}, "Marcus's_barrier_eV": {"HSE06": 0.34, "DD-r²SCAN": 0.44, "HISS": 0.34, "r²SCAN": 0.61}, "emitted_light_eV": {"HSE06": 0.92, "DD-r²SCAN": 1.18, "HISS": 1.16, "r²SCAN": 1.02}, "its_width_at_0_K_eV": {"HSE06": 0.49, "DD-r²SCAN": 0.49, "HISS": 0.5, "r²SCAN": 0.39}, "absorbed_light_that_frees_the_carrier_eV": {"DD-r²SCAN": 3.32}, "doubts_on_the_cross_section": "An attractive centre often captures much faster through its hydrogen-like states.", "direct_multiphonon_cross_section_at_300_K_cm²": {"HSE06": 1.4e-17, "DD-r²SCAN": 8e-19, "HISS": 1.1e-18}, "its_range_among_the_hybrids_in_decades": 1.2, "in_HSE06": {"coupling_eV_per_u½Å": 0.015, "coupling_taken_at": "Zn_In–H_i(+1)", "Sommerfeld_factor_at_300_K": 7.3, "coefficient_at_300_K_cm³_per_s": 3.5e-10, "cross_section_cm²": {"150 K": 3.8e-18, "450 K": 3.3e-17}, "its_activation_energy_near_300_K_eV": 0.06}}, "hole_capture": {"reaction": "Zn_In–H_i(0) + h⁺ → Zn_In–H_i(+1)", "centre": "neutral", "energy_released_eV": {"HSE06": 0.53, "DD-r²SCAN": 1.08, "HISS": 1.03, "r²SCAN": 0.16}, "barrier_rests_on_an_extended_curve_in": "HSE06, DD-r²SCAN, HISS and r²SCAN", "barrier_on_the_curves_eV": {"HSE06": 0.02, "DD-r²SCAN": 0.0, "HISS": 0.01, "r²SCAN": 0.04}, "Marcus's_barrier_eV": {"HSE06": 0.04, "DD-r²SCAN": 0.0, "HISS": 0.01, "r²SCAN": 0.05}, "emitted_light_eV": {"DD-r²SCAN": 0.2}, "absorbed_light_that_frees_the_carrier_eV": {"HSE06": 1.69, "DD-r²SCAN": 2.34, "HISS": 2.38, "r²SCAN": 0.65}, "direct_multiphonon_cross_section_at_300_K_cm²": {"HSE06": 2.7e-15, "DD-r²SCAN": 4.8e-15, "HISS": 4e-15}, "its_range_among_the_hybrids_in_decades": 0.2, "in_HSE06": {"coupling_eV_per_u½Å": 0.0081, "coupling_taken_at": "Zn_In–H_i(+1)", "Sommerfeld_factor_at_300_K": 1.0, "coefficient_at_300_K_cm³_per_s": 1.4e-08, "cross_section_cm²": {"150 K": 3.9e-15, "450 K": 2.2e-15}, "its_activation_energy_near_300_K_eV": -0.01}}, "agreement_between_methods": {"the_level_lies": {"in the gap's lower half": "HSE06, DD-r²SCAN, HISS and r²SCAN"}, "the_lower_barrier_on_the_curves_is": {"the hole's": "HSE06, DD-r²SCAN, HISS and r²SCAN"}, "the_electron's_capture_is": {"inverted": "HSE06, DD-r²SCAN, HISS and r²SCAN"}, "the_hole's_capture_is": {"not inverted": "HSE06, HISS and r²SCAN", "inverted": "DD-r²SCAN"}, "range_of_λ_among_the_hybrids_as_percent_of_its_mean": 26}, "atoms_in_HSE06": {"orbital_that_takes_the_carrier": "By Löwdin's projections at x = 0.5 and one k-point, which can make like atoms differ, it has 60% on O9 (mostly p), 8% on O10 (mostly p) and 5% on O3 (mostly p), and 5% on the half of the atoms that is furthest from the defect.", "bonds_and_near_distances_that_change_most_Å_from_+1_to_0": ["O9–Zn1 2.604 → 2.192", "In5–O9 2.263 → 2.149", "In4–O9 2.273 → 2.167", "O4–Zn1 1.968 → 2.065", "In7–O6 2.240 → 2.155", "In6–O11 2.176 → 2.256"], "columns": "atom | place at x = 0, in Å from the defect's middle | move to x = 1, in Å | moments at x = 0 and 1, in μB | Bader charges likewise", "nearest_atoms": ["H1 | 1.20 -0.91 1.12 | -0.02 0.00 0.03 | 0.00 0.00 | 0.60 0.60", "Zn1 | -1.20 0.91 -1.12 | -0.11 0.08 0.09 | 0.01 0.00 | 1.35 1.37", "O1 | 0.53 -0.51 0.53 | -0.01 0.00 0.02 | 0.00 0.00 | -1.30 -1.30", "O2 | 2.44 -0.29 2.25 | 0.01 0.00 0.00 | 0.00 0.00 | -1.33 -1.33", "O3 | -2.19 2.06 -2.37 | 0.01 -0.02 -0.11 | 0.03 0.00 | -1.29 -1.31", "O4 | -0.19 -0.24 -2.36 | -0.03 0.03 0.04 | 0.00 0.00 | -1.31 -1.30", "O5 | -2.42 -0.52 -0.15 | -0.03 -0.11 0.01 | 0.03 0.00 | -1.29 -1.30", "O6 | 0.04 2.33 -0.15 | 0.10 0.04 0.00 | 0.02 0.00 | -1.29 -1.30", "In1 | 1.35 1.37 1.32 | 0.02 0.01 -0.01 | 0.00 0.00 | 1.97 1.97", "O7 | 2.54 -2.61 -0.11 | 0.00 0.00 0.00 | 0.00 0.00 | -1.31 -1.32", "O8 | 0.16 -2.60 2.69 | 0.00 0.00 0.00 | 0.00 0.00 | -1.32 -1.32", "In2 | -1.25 -1.68 1.27 | -0.02 0.00 0.00 | 0.00 0.00 | 1.98 1.98", "In3 | 1.03 -1.71 -1.32 | -0.02 0.03 0.01 | 0.00 0.00 | 1.98 1.97", "O9 | -2.82 2.22 0.44 | 0.20 -0.10 -0.14 | 0.77 0.00 | -0.83 -1.31", "In4 | -3.42 3.53 -1.32 | 0.04 -0.09 0.07 | 0.00 0.00 | 1.98 1.97", "In5 | -1.15 3.48 1.28 | -0.05 -0.08 -0.02 | 0.00 0.00 | 1.98 1.97", "In6 | -3.73 0.47 1.32 | 0.05 0.11 -0.05 | 0.00 0.00 | 1.98 1.97", "In7 | 1.66 3.42 -1.25 | 0.01 0.01 0.01 | 0.00 0.00 | 1.97 1.97", "O10 | -4.78 2.10 2.23 | -0.06 -0.01 0.04 | 0.09 0.00 | -1.28 -1.31", "O11 | -4.92 -0.68 2.74 | 0.02 0.02 -0.03 | 0.00 0.00 | -1.31 -1.31"]}, "curves_in_HSE06": {"columns": "x | Q in u½Å | the cell's energy in eV above its own minimum, of Zn_In–H_i(+1) | of Zn_In–H_i(0). Brackets mark a point that the curve leaves out, as one charge's electrons are changing their state there or before it, and a dash one that wasn't obtained.", "points": ["-1.74 | -5.48 | 2.603 | (5.982)", "-1.30 | -4.07 | 1.405 | (4.458)", "-0.87 | -2.72 | 0.612 | 3.067", "-0.46 | -1.46 | 0.168 | 1.933", "0.00 | 0.00 | 0.000 | 0.933", "0.25 | 0.79 | 0.042 | 0.537", "0.50 | 1.57 | 0.154 | 0.245", "0.75 | 2.36 | 0.299 | 0.063", "1.00 | 3.14 | (0.439) | 0.000", "1.38 | 4.32 | (0.702) | 0.159", "1.72 | 5.40 | (1.197) | 0.637", "2.03 | 6.38 | – | 1.453", "2.31 | 7.27 | – | 2.674"]}, "host_crystal": {"primitive_cell_Å": ["5.0785 5.0785 5.0785", "5.0785 -5.0785 -5.0785", "-5.0785 5.0785 -5.0785"], "supercell_matrix": [[-1, 1, 0], [-1, -1, -2], [-1, -2, -1]], "nearest_image_Å": 14.4, "means_over_directions_in_r²SCAN": {"optical_permittivity": 4.31, "static_permittivity": 10.5, "mean_longitudinal_optical_phonon_meV": 70}, "masses_of_one_band_and_valley_in_HSE06": {"electron": {"density_of_states": 0.22, "harmonic_mean": 0.22}, "hole": {"density_of_states": 5.0, "harmonic_mean": 4.4}}}, "notes_on_the_results": {"notes_with_values_in_HSE06_unless_they_name_another_method": ["This Zn_In–H_i(0) lies 0.11 eV above the lowest that was found at that charge, and so is metastable. The level between the two charges' lowest states is at 0.43 eV from the valence band's edge.", "In DD-r²SCAN and HISS the carrier changes its orbital on the defect between the minima. The curves keep to one orbital, so barriers beyond that change are less sure.", "In r²SCAN an atom ended over 0.25 Å from its start, so the values are for another structure than HSE06's."]}, "run_times": ["HSE06 relaxation and search for lower electronic states in our DFT code, 4 runs (161 atoms): 24 to 43 s each on one H100.", "HSE06 in our DFT code: both charges' relaxations, the points of both curves, and the searches for lower electronic states (161 atoms): 211 s on one H100.", "HSE06 relaxation of the perfect supercell, and band edges in the primitive cell, in our DFT code (160 atoms): 18 s on one H200.", "HSE06 electron–phonon couplings with the band edges in our DFT code (161 atoms): 256 s on one H100.", "DD-r²SCAN in our DFT code: both charges' relaxations, the points of both curves, and the searches for lower electronic states (161 atoms): 316 s on one H100.", "DD-r²SCAN relaxation of the perfect supercell, and band edges in the primitive cell, in our DFT code (160 atoms): 17 s on one H100.", "HISS in our DFT code: both charges' relaxations, the points of both curves, and the searches for lower electronic states (161 atoms): 274 s on one H100.", "HISS relaxation of the perfect supercell, and band edges in the primitive cell, in our DFT code (160 atoms): 38 s on one H200.", "r²SCAN in our DFT code: both charges' relaxations, the points of both curves, and the searches for lower electronic states (161 atoms): 1,130 s on 32 vCPUs (AMD EPYC 9755).", "r²SCAN relaxation of the perfect supercell, and band edges in the primitive cell, in our DFT code (160 atoms): 28 s on 32 vCPUs (AMD EPYC)."]}